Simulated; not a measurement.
{"formula": "Mo2SeS3", "space_group": "P-6m2", "property": "band gap under pressure", "method": {"name": "r²SCAN+rVV10, from cells of slightly less and more volume with the shape and atoms relaxed, at 0 K", "program": "dft", "known_error": "In our tests of r²SCAN on nine mostly stiff crystals without moments, the gap's dE/d ln V was on average 1.0 eV from the measured one and its dE/dP 7 meV per GPa, though a soft crystal's error per GPa can be many times that."}, "notes": ["Its molecules, chains or layers are only weakly bound to one another, so the modulus, and any slope per GPa, is rough."], "caution": "The crystal's structure or ground state is in some doubt; see the notes after the results.", "values": {"gap_slope_with_pressure_meV_per_GPa": -31.2, "gap_slope_with_log_volume_eV": 1.26, "least_direct_gap_slope_with_log_volume_eV": -1.78, "hydrostatic_bulk_modulus_GPa": 40.2}, "structure": {"cell": {"a": 3.204, "c": 25.206}, "sites": [["Mo", "1a", 0, 0, 0], ["Mo", "1b", 0, 0, 0.5], ["Mo", "2h", "1/3", "2/3", 0.2456], ["Se", "2h", "1/3", "2/3", 0.4328], ["S", "2g", 0, 0, 0.1843], ["S", "2g", 0, 0, 0.307], ["S", "2h", "1/3", "2/3", 0.0613]], "relaxed_in": "r²SCAN+rVV10", "starting_structure": "a calculated one from the Alexandria database"}, "ground_state": {"method": "r²SCAN+rVV10", "program": "dft", "energy_above_hull_meV_per_atom": 9, "band_gap_eV": 0.87, "magnetic_order": "none"}, "notes_on_the_results": {"notes": ["With 2% less and more volume (steps of 0.02 in ln V), and the shape and atoms relaxed, the pressure changes by +0.91 and −0.70 GPa, which is a bulk modulus of 40.2 GPa. Each 1% of volume changes a by 0.11% and c by 0.78%.", "The r²SCAN+rVV10 gap changes by −29 meV when squeezed and by +21 meV when stretched, so dE/d ln V is 1.26 eV and dE/dP is −31.2 meV per GPa.", "The least direct gap changes by +36 meV when squeezed and by −35 meV when stretched, so its dE/d ln V is −1.78 eV and its dE/dP is 44.4 meV per GPa.", "The remaining notes are on the crystal's structure and ground state.", "The crystal's relaxation began in space group P3m1 with 12 atoms in the primitive cell, and ended within 0.03 Å of the higher symmetry of space group P-6m2.", "At its size, the gap in r²SCAN+rVV10 is typically 20 to 40% too narrow, by our tests, and can be under half the real one."]}, "run_times": {"this_property": ["r²SCAN+rVV10 relaxation in a fixed cell, 5 runs (12 atoms, 288 k-points): from 8 s (1 step) to 24 s (4 steps) on 16 vCPUs (AMD EPYC), summing to 81 s.", "r²SCAN+rVV10 single point with band energies, 3 runs (12 atoms, 200 k-points, bands at 31 k-points): 22 to 24 s each on 4 vCPUs (AMD EPYC), summing to 68 s.", "Together these used 26 vCPU-minutes."]}}